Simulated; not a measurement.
{"formula": "CaNb2O(P4O13)(P2O7)", "space_group": "C2/m", "property": "surface energy and band edges", "of": {"face": "(0 0 1)", "terminations": ["2 O (out of 3 O), with 2 P at 1.45 Å beneath it as cut", "O, with O (out of 3 O) at 0.80 Å and P at 1.47 Å beneath it as cut"]}, "method": {"name": "r²SCAN on a slab", "program": "dft"}, "notes": ["The cut isn't flat, but goes round some atoms.", "The cut breaks 4.2 Nb–O (1.93 to 2.20 Å) and 1.4 Ca–O (2.42 Å) bonds per nm², for the two new faces together.", "The slab's two sides differ, so its energy and stress are their means, and any pair of numbers is in the order of the terminations.", "The slab is bare and stoichiometric. A learned potential (PET-OMat) chose its cut.", "The remaining notes are on the crystal's structure and ground state.", "The gap in r²SCAN is typically 20 to 30% too narrow, by our tests."], "caution": "Some of these results are doubtful; see the notes after them.", "values": {"mean_surface_energy_J_per_m2": null, "ionisation_energy_eV": null, "electron_affinity_eV": null}, "structure": {"cell": {"a": 13.336, "b": 10.656, "c": 12.419, "beta": 96.1}, "sites": [["Ca", "4i", 0.2247, 0, 0.6363], ["Nb", "4g", 0, 0.2449, 0], ["Nb", "4i", 0.2862, 0, 0.3215], ["P", "4i", 0.1402, 0, 0.9091], ["P", "4i", 0.3431, 0, 0.0428], ["P", "8j", 0.0602, 0.2632, 0.6027], ["P", "8j", 0.1101, 0.2399, 0.2674], ["O", "4h", 0, 0.3302, 0.5], ["O", "4i", 0.1265, 0, 0.7897], ["O", "4i", 0.2593, 0, 0.9424], ["O", "4i", 0.2774, 0, 0.4589], ["O", "4i", 0.2971, 0, 0.1459], ["O", "8j", 0.0237, 0.1946, 0.3381], ["O", "8j", 0.0571, 0.2394, 0.1498], ["O", "8j", 0.0946, 0.3817, 0.9726], ["O", "8j", 0.0987, 0.116, 0.9647], ["O", "8j", 0.1018, 0.3692, 0.6756], ["O", "8j", 0.1308, 0.1688, 0.5689], ["O", "8j", 0.1506, 0.3639, 0.3005], ["O", "8j", 0.1845, 0.1317, 0.2778]], "relaxed_in": "r²SCAN", "starting_structure": "a measured one from the Crystallography Open Database", "slab": {"atoms": 120, "thickness_A": 24.7, "surface_cell": {"a": 8.54, "b": 8.54, "gamma": 77.3}}}, "ground_state": {"method": "r²SCAN", "program": "dft", "energy_above_hull_meV_per_atom": 0, "magnetic_order": "none"}, "notes_on_the_results": {"notes": ["As cut, the slab has an electric field inside, from a polar cut or from charge that passes between its sides, and it wasn't relaxed. Another termination of this face needn't have one. Such a field tilts a slab's levels, and makes its energy depend on its thickness. So its figures are unreliable, and none is given as a value."], "on_the_method": {"known_error": "None applies, since it gives no value."}}, "run_times": {"this_property": ["The learned potential PET-OMat, first guess at the structure, which DFT may not use (60 atoms): 22 s on 4 vCPUs (AMD EPYC).", "The learned potential PET-OMat, screening and relaxations of candidate slabs, 4 runs: from 8.8 min (at most 128 atoms, 1 face) to 46 min (at most 128 atoms, 9 faces) on 16 vCPUs (AMD EPYC), summing to 89 min.", "r²SCAN relaxation in a fixed cell, 5 runs (4 k-points, cell with vacuum): from 54 s (60 atoms, 17 steps) to 2.4 min (180 atoms, 8 steps) on 16 vCPUs (AMD EPYC), summing to 8.8 min.", "r²SCAN single point (120 atoms, 6 k-points, cell with vacuum): 4 s on one H100 GPU.", "r²SCAN single point (60 atoms, 18 k-points): 38 s on 4 vCPUs (Intel Xeon 6975P-C).", "r²SCAN single point, 12 runs: from 14 s (60 atoms, 18 k-points) to 5.2 min (120 atoms, 49 k-points, cell with vacuum) on 16 vCPUs (AMD EPYC), summing to 15 min.", "r²SCAN single point with band energies, 4 runs: from 10 s (60 atoms, 8 k-points, bands at 1 k-point) to 4.4 min (180 atoms, 6 k-points, bands at 17 k-points, cell with vacuum) on 16 vCPUs (AMD EPYC), summing to 8.4 min.", "HSE06 single point with band energies (60 atoms, 12 k-points, bands at 1 k-point): 38 s on 32 vCPUs (AMD EPYC).", "HSE06 single point, 2 runs (120 atoms, 2 k-points, cell with vacuum): 2.0 to 2.8 min each on 16 vCPUs (AMD EPYC).", "Together these used 34 vCPU-hours and 4 s of an H100.", "These runs were for 4 cuts of its faces together."]}}